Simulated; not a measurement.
{"formula": "PbO2", "space_group": "Pa-3", "property": "Seebeck coefficient against doping and temperature", "of": {"carriers": "holes"}, "method": {"name": "Boltzmann equation at a constant relaxation time, on r²SCAN's bands with spin–orbit coupling", "program": "The DFT code and BoltzTraP2 26.3.1", "known_error": "In our tests on six undoped semimetals at 300 K, it had the wrong sign in four, and missed the measured coefficients by 9 to 177 μV/K. In later tests with the DFT code on ScAs and WSi₂, whose bands overlap by over 1 eV, it had the right signs, and missed their small coefficients by up to 7 μV/K. Our only test on a doped crystal whose bands overlap by over 0.1 eV in r²SCAN was Cu₃SbSe₄, which is really a semiconductor, and there it missed measured coefficients by up to 340 μV/K."}, "notes": ["BoltzTraP2 interpolated the bands from 176 k-points that symmetry leaves distinct, and misses further points near the edges by about 4 meV.", "Each mass is that of one parabolic band with as many holes and the same conductivity or Seebeck coefficient. Those are of the holes alone, and count the undoped crystal's own among them.", "While one sign of carrier conducts, the coefficient depends on how the relaxation time changes with energy, and not on its length. The second set of values has scattering in proportion to the density of states, which in doped crystals missed measurements by more, nearly always falling short, and sometimes had the wrong sign. Among undoped semimetals it had the measured sign in CoSi, NbP, NbAs, TaAs and ScAs, but on r²SCAN's bands not in Fe₂VAl.", "Doping only moves the Fermi level in the static crystal's bands, which is crude at 10²¹ per cm³. Phonon drag and polarons are left out, and whether the crystal can be so doped or so heated isn't calculated."], "caution": "Some of these results are doubtful; see the notes after them.", "values": {"net_doping_per_cm3": [1e+18, 1e+19, 1e+20, 1e+21], "seebeck_coefficient_microvolt_per_K": {"300 K": [13, 21, 87, 164], "600 K": [-22, -19, 12, 150], "900 K": [-42, -40, -27, 91]}, "seebeck_coefficient_with_scattering_by_density_of_states_microvolt_per_K": {"300 K": [-47, -48, -64, -142], "600 K": [-60, -61, -67, -106], "900 K": [-66, -66, -71, -100]}, "conductivity_over_relaxation_time_1e18_per_ohm_m_s": {"300 K": [5.1, 5.1, 5.5, 15], "600 K": [10, 10, 9.7, 14], "900 K": [16, 16, 15, 16]}, "undoped_seebeck_coefficient_microvolt_per_K": {"300 K": 12, "600 K": -22, "900 K": -42}, "undoped_seebeck_coefficient_with_scattering_by_density_of_states_microvolt_per_K": {"300 K": -47, "600 K": -60, "900 K": -66}, "undoped_conductivity_over_relaxation_time_1e18_per_ohm_m_s": {"300 K": 5.1, "600 K": 10, "900 K": 16}, "undoped_carriers_of_each_sign_per_cm3": {"300 K": 5.4e+19, "600 K": 1.2e+20, "900 K": 1.9e+20}, "fermi_level_below_the_valence_band_top_eV": {"300 K": [-0.08, -0.07, -0.05, 0.01], "600 K": [-0.16, -0.16, -0.14, -0.05], "900 K": [-0.25, -0.25, -0.23, -0.11]}, "conductivity_mass_in_electron_masses": {"300 K": [2.0, 2.0, 2.0, 2.1], "600 K": [2.7, 2.7, 2.7, 2.8], "900 K": [3.5, 3.5, 3.5, 3.6]}, "seebeck_mass_in_electron_masses": {"300 K": [10, 10, 10, 9.6], "600 K": [7.9, 7.9, 7.9, 7.6], "900 K": [6.7, 6.7, 6.7, 6.6]}, "highest_power_factor_over_relaxation_time_1e10_W_per_m_K2_s": {"300 K": 41, "600 K": 33, "900 K": 13}, "doping_at_that_power_factor_per_cm3": {"300 K": 1e+21, "600 K": 1e+21, "900 K": 1e+21}, "seebeck_coefficient_at_that_power_factor_microvolt_per_K": {"300 K": 164, "600 K": 150, "900 K": 91}, "overlap_of_these_bands_eV": 0.12}, "structure": {"cell": {"a": 5.367}, "sites": [["Pb", "4a", 0, 0, 0], ["O", "8c", 0.3369, 0.3369, 0.3369]], "relaxed_in": "r²SCAN", "starting_structure": "a calculated one from the Materials Cloud three-dimensional crystals database, as copied in the data set Massive Atomic Diversity"}, "ground_state": {"method": "r²SCAN", "program": "dft", "energy_above_hull_meV_per_atom": 35, "magnetic_order": "none"}, "notes_on_the_results": {"notes": ["The undoped crystal's own electrons and holes change the coefficient by 10 μV/K or more up to 10²¹ per cm³ at 300 K, up to 10²¹ at 600 K and up to 10²¹ at 900 K, and the second set's often at heavier doping and lower temperature too. Those values, of which some even have their sign reversed, hang on the overlap, and on giving electrons and holes the same relaxation time. r²SCAN can close a real gap. HSE06 gives these bands no gap.", "The bands have an overlap of 0.12 eV, against an overlap of 0.12 eV without spin–orbit coupling. A narrow gap or an overlap can change much with the method, and these results with it.", "Within 0.3 eV of their top, the valence bands have maxima at a point near k = (0.43, 0, 0.17) (6 valleys), at a point near k = (0.5, 0, 0.15) (6 valleys), at a point near k = (0.19, 0, 0) (6 valleys, 0.23 eV lower) and at M (3 valleys, 0.29 eV lower). Here k is in the reciprocal axes of the conventional cell. Valleys with a barrier of under 15 meV between them count as one.", "If the real crystal has a gap, even HSE06 may leave it too narrow or closed, since the structure was relaxed without one, which can move the bonds that set it.", "The undoped values hang on the overlap, and the coefficient above all on the assumption that electrons and holes have the same relaxation time. At 300 K the two sets disagree even in its sign, so the bands alone don't settle it.", "The highest power factor is sought among the dopings of 10¹⁷ to 10²¹ per cm³ that give the coefficient the carriers' own sign, and leave the Fermi level within 0.5 eV of the overlap. At 300, 600 and 900 K it is still rising at one of those limits. At 900 K its coefficient is under 100 μV/K in size, so the carriers' own conduction of heat would leave a poor thermoelectric.", "The remaining notes are on the crystal's structure and ground state.", "The crystal lies 35 meV per atom above another structure of this formula, a measured one (COD 9014175) in space group P4_2/mnm.", "The ground state's bands, in r²SCAN, touch or overlap only slightly, and that functional can close a real gap."]}, "run_times": {"this_property": ["r²SCAN+SOC single point with band energies, 4 runs (12 atoms, 432 k-points): from 11 s (bands at 14 k-points) to 26 s (bands at 111 k-points) on 16 vCPUs (AMD EPYC), summing to 66 s.", "BoltzTraP2, band interpolation and Boltzmann transport (12 atoms, 12 bands, 176 irreducible k-points): 8 s on 4 vCPUs (AMD EPYC).", "BoltzTraP2, band interpolation and search for valleys (12 atoms, 12 bands, 176 irreducible k-points): 8 s on 4 vCPUs (AMD EPYC).", "Together these used 19 vCPU-minutes."]}}